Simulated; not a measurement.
{"formula": "YInGa2S6", "space_group": "C2/c", "property": "effective masses", "method": {"name": "r²SCAN without spin–orbit coupling or phonons, as the bare bands' conductivity masses, averaged over each edge's carriers at 300 K", "program": "The DFT code and BoltzTraP2 26.3.1", "known_error": "In our tests against HSE06 with spin–orbit coupling, r²SCAN's mean masses were 8% off for the electrons of 12 semiconductors and 13% off for the holes of nine, which were mostly too light."}, "notes": ["A carrier's mass is the harmonic mean over directions.", "The distance to the next band is the least at one k-point, among the states within 0.1 eV of the edge.", "Coordinates of k are in the reciprocal axes of the conventional cell.", "The remaining notes are on the crystal's structure and ground state.", "The gap in r²SCAN is typically 20 to 30% too narrow, by our tests."], "structure": {"cell": {"a": 12.234, "b": 11.621, "c": 6.551, "beta": 101.7}, "sites": [["Y", "4e", 0, 0.0978, 0.25], ["In", "4e", 0, 0.7166, 0.25], ["Ga", "8f", 0.1886, 0.4145, 0.2881], ["S", "8f", 0.1185, 0.0926, 0.6478], ["S", "8f", 0.1269, 0.2552, 0.1042], ["S", "8f", 0.1387, 0.4206, 0.608]], "relaxed_in": "r²SCAN", "starting_structure": "a calculated one from the Alexandria database"}, "values": {"electron_mass_mₑ": 0.32, "electron_masses_by_direction_mₑ": {"at 4° from [10−1]": 0.27, "at 22° from the normal to the ab plane": 0.34, "along b": 0.38}, "electron_density_of_states_mass_mₑ": 0.31, "effective_density_of_conduction_states_at_300_K_per_cm3": 4.3e+18, "conduction_bottom_at": "Γ", "distance_to_the_next_conduction_band_eV": 0.49, "hole_mass_mₑ": 1.6, "hole_masses_by_direction_mₑ": {"at 16° from a": 0.72, "at 16° from the normal to the ab plane": 3.6, "along b": 6.2}, "hole_density_of_states_mass_mₑ": 2.9, "effective_density_of_valence_states_at_300_K_per_cm3": 1.2e+20, "valence_top_at": "zone-boundary point k = (1, 0, 0)", "distance_to_the_next_valence_band_eV": 0.15}, "ground_state": {"method": "r²SCAN", "program": "dft", "energy_above_hull_meV_per_atom": 51, "magnetic_order": "none"}, "run_times": {"this_property": ["r²SCAN single point with band energies, 6 runs (20 atoms, 24 k-points): from 13 s (bands at 39 k-points) to 41 s (bands at 320 k-points) on 16 vCPUs (AMD EPYC), summing to 2.6 min.", "BoltzTraP2, band interpolation and Boltzmann transport (20 atoms, 5 bands, 690 irreducible k-points): 15 s on 4 vCPUs (AMD EPYC).", "Together these used 42 vCPU-minutes."]}}